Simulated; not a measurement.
{"formula": "BiCm3O3", "space_group": "C2/m", "property": "electric field gradients and quadrupole couplings", "method": {"name": "r²SCAN", "program": "dft", "known_error": "In our tests on 74 crystals, none a known magnet or with a U, 83 quadrupole couplings lay typically 10% from the measured ones, but small ones can be far off, and in four salts with nearly degenerate d orbitals Fe's Mössbauer splittings were mostly 1.6 to 3 times too large."}, "notes": ["The gradients are for atoms at rest. Vzz is the tensor's principal value of largest size. A coupling is the size of eQVzz/h, for the isotope's tabulated quadrupole moment Q (Stone, IAEA, INDC(NDS)-0833, 2021, and for Bi arXiv:2503.19488). A site's number counts its element's sites in the structure's order. The gradients are calculated with harder PAW data than usual, which can change the gradients at elements other than Bi by about a tenth.", "Spin–orbit coupling is left out, which can move the gradients at and beside Bi and Cm. In our tests it moved some heavy elements' by next to nothing, and Bi's in Bi₂Se₃ by over half.", "The gradients are those of the magnetic state, whose order, uneven filling of the orbitals or slight distortion can give a site a gradient or an asymmetry that the structure's symmetry forbids. Where it makes a site's atoms differ, the largest is given. An NQR line leaves out the hyperfine field of that order, which would split it.", "The remaining notes are on the crystal's structure and ground state.", "Nearly all the compounds of Cm from which the hull is built are copies of like elements' compounds, so a missing competing phase is likelier than usual.", "The ground state's band edges weren't searched for again with spin–orbit coupling, so its gap with that may be too wide. The ground state's two gaps alone don't show whether spin–orbit coupling has inverted the bands.", "With spin–orbit coupling a gap in r²SCAN is usually too narrow, unless the bands are inverted, so it needn't be nearer the real one than the gap without.", "r²SCAN can choose the wrong magnetic order, or give one to a crystal that really has none."], "caution": "Some of these results are doubtful; see the notes after them.", "structure": {"cell": {"a": 13.545, "b": 4.002, "c": 12.071, "beta": 118.85}, "sites": [["Bi", "4i", 0.1221, 0, 0.1809], ["Cm", "4i", 0.1521, 0, 0.7042], ["Cm", "4i", 0.371, 0, 0.5996], ["Cm", "4i", 0.3801, 0, 0.0586], ["O", "4i", 0.1593, 0, 0.511], ["O", "4i", 0.1903, 0, 0.9101], ["O", "4i", 0.437, 0, 0.2988]], "relaxed_in": "r²SCAN", "starting_structure": "a guess, made by putting other elements into another crystal's structure, with its cell estimated from like compounds, by learned potentials and a fit to DFT's volumes"}, "values": {"sites": {"Bi": {"Vzz_1e21_V_per_m2": -8.2, "asymmetry": 0.9, "Vzz_axis": "at 49° to its shortest bond (to Cm)", "isotope": "209Bi", "quadrupole_coupling_size_MHz": 83.7, "highest_NQR_line_MHz": 13.0}, "Cm1": {"Vzz_1e21_V_per_m2": null}, "Cm2": {"Vzz_1e21_V_per_m2": null}, "Cm3": {"Vzz_1e21_V_per_m2": null}, "O1": {"Vzz_1e21_V_per_m2": 1.42, "asymmetry": 0.52, "isotope": "17O", "quadrupole_coupling_size_MHz": 0.879, "highest_NQR_line_MHz": 0.252}, "O2": {"Vzz_1e21_V_per_m2": -0.92, "asymmetry": 0.54, "isotope": "17O", "quadrupole_coupling_size_MHz": 0.568, "highest_NQR_line_MHz": 0.162}, "O3": {"Vzz_1e21_V_per_m2": 1.99, "asymmetry": 0.39, "isotope": "17O", "quadrupole_coupling_size_MHz": 1.23, "highest_NQR_line_MHz": 0.36}}}, "ground_state": {"method": "r²SCAN", "program": "dft", "energy_above_hull_meV_per_atom": 0, "magnetic_order": "antiferromagnetic"}, "notes_on_the_results": {"notes": ["In 10²¹ V/m², Vzz comes out as +61.3 (asymmetry 0.52) at Cm1, +46.8 (asymmetry 0.10) at Cm2 and +32.2 (asymmetry 0.58) at Cm3. That isn't given as a value, since the f shell may be partly filled, and this calculation can't be relied on for which of its orbitals are filled.", "By Löwdin's projections, Bi's p orbital along the axis of Vzz holds 1.31 electrons, and the two across it 1.27 each on average. These counts move charge from anions to cations, so they compare only between sites with like neighbours, and to about 0.03 electron. In our tests an imbalance of under 0.2 electron followed the gradient poorly.", "Where the asymmetry is near 1, Vzz's sign and axis say little.", "The remaining notes are on the crystal's structure and ground state.", "In r²SCAN, a gap as narrow as this crystal's is often half the real one, or less."]}, "run_times": {"this_property": ["r²SCAN single point with electric field gradients (28 atoms, 80 k-points, spin-polarised, 800 eV cutoff): 11 min on 16 vCPUs (Intel Xeon).", "r²SCAN single point (28 atoms, 80 k-points, spin-polarised): 2.2 min on 16 vCPUs (Intel Xeon).", "Together these used 3.4 vCPU-hours."]}}